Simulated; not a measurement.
{"formula": "FrAlF4·2H2O", "space_group": "C2/c", "property": "band gap", "method": {"name": "HSE06, without phonons or spin–orbit coupling, but for the values that name the coupling", "program": "dft"}, "notes": ["The change that spin–orbit coupling makes to the gap is from HSE06 made self-consistent with it.", "Coordinates of k are in the reciprocal axes of the conventional cell.", "The remaining notes are on the crystal's structure and ground state.", "Nearly all the compounds of Fr from which the hull is built are copies of like elements' compounds, so a missing competing phase is likelier than usual."], "structure": {"cell": {"a": 11.437, "b": 6.852, "c": 8.857, "beta": 123.1}, "sites": [["Fr", "4e", 0, 0.2277, 0.25], ["Al", "4c", 0.25, 0.25, 0], ["O", "8f", 0.1449, 0.3391, 0.753], ["H", "8f", 0.0567, 0.2729, 0.6645], ["H", "8f", 0.1827, 0.4075, 0.6901], ["F", "8f", 0.0904, 0.1686, 0.9709], ["F", "8f", 0.2274, 0.4875, 0.0701]], "relaxed_in": "r²SCAN", "starting_structure": "a guess, made by putting other elements into another crystal's structure, with its cell estimated from like compounds, by learned potentials and a fit to DFT's volumes"}, "values": {"band_gap_eV": 8.26, "gap_type": "indirect", "valence_top_at": "zone-boundary point k = (1, 0, 0)", "conduction_bottom_at": "Γ", "least_direct_gap_eV": 8.31, "least_direct_gap_at": "Γ", "band_gap_with_spin_orbit_eV": 8.15, "least_direct_gap_with_spin_orbit_eV": 8.27}, "ground_state": {"method": "r²SCAN", "program": "dft", "energy_above_hull_meV_per_atom": 0, "band_gap_eV": 6.98, "band_gap_with_spin_orbit_eV": 6.92, "magnetic_order": "none"}, "notes_on_the_results": {"on_the_method": {"known_error": "In our tests on 19 crystals other than halides to which it gave over 6 eV, HSE06 missed the measured gap, mostly an edge of absorption, by 0.65 eV on average, and was usually too narrow."}}, "run_times": {"this_property": ["HSE06 single point with band energies (24 atoms, 18 k-points, bands at 4 k-points): 13 s on 16 vCPUs (AMD EPYC).", "HSE06 single point (24 atoms, 16 k-points): 9 s on 16 vCPUs (AMD EPYC).", "HSE06+SOC single point (24 atoms, 16 k-points): 4.8 min on 32 vCPUs (Intel Xeon).", "Together these used 2.6 vCPU-hours."]}}